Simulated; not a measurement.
{"formula": "CsLiCdBr4", "space_group": "P2_1/m", "property": "band gap", "method": {"name": "HSE06, without phonons or spin–orbit coupling, but for the values that name the coupling", "program": "dft"}, "notes": ["Coordinates of k are in the reciprocal axes of the conventional cell."], "values": {"band_gap_eV": 4.19, "gap_type": "direct", "valence_top_at": "Γ", "conduction_bottom_at": "Γ", "least_direct_gap_eV": 4.19, "band_gap_with_spin_orbit_eV": 4.13}, "structure": {"cell": {"a": 6.555, "b": 7.527, "c": 9.377, "beta": 103.91}, "sites": [["Cs", "2e", 0.234, 0.25, 0.072], ["Li", "2e", 0.3328, 0.25, 0.6763], ["Cd", "2e", 0.823, 0.25, 0.6301], ["Br", "2e", 0.4627, 0.25, 0.4486], ["Br", "2e", 0.6653, 0.25, 0.879], ["Br", "4f", 0.0993, -0.005, 0.7119]], "relaxed_in": "r²SCAN+rVV10", "starting_structure": "a calculated one from the Alexandria database"}, "ground_state": {"method": "r²SCAN+rVV10", "program": "dft", "energy_above_hull_meV_per_atom": 61, "band_gap_eV": 3.49, "magnetic_order": "none"}, "notes_on_the_results": {"notes": ["The valence bands are as high at the zone-boundary point k = (0, 0, 0.5), to within 0.01 eV.", "The gap with spin–orbit coupling is HSE06's, less the 0.06 eV that the coupling takes from the gap in r²SCAN on this structure."], "on_the_method": {"known_error": "In our tests on ten ionic halides to which it gave 4 to 6 eV, HSE06 was 1.1 to 2.6 eV narrower than the measured band gap."}}, "run_times": {"this_property": ["HSE06 single point with band energies (14 atoms, 12 k-points, bands at 3 k-points): 25 s on 16 vCPUs (Intel Xeon).", "r²SCAN single point (14 atoms, 24 k-points): 11 s on 4 vCPUs (Intel Xeon).", "r²SCAN single point (14 atoms, 90 k-points): 11 s on 16 vCPUs (Intel Xeon).", "r²SCAN single point with band energies (14 atoms, 24 k-points, bands at 81 k-points): 14 s on 16 vCPUs (Intel Xeon).", "r²SCAN single point with band energies (14 atoms, 24 k-points, bands at 21 k-points): 23 s on 4 vCPUs (Intel Xeon).", "r²SCAN+SOC single point with band energies (14 atoms, 24 k-points, with a search for the band edges over many further k-points): 29 s on 16 vCPUs (Intel Xeon).", "Together these used 23 vCPU-minutes.", "Of these, the runs added for a study of the band edges with spin–orbit coupling (methods run: r²SCAN, r²SCAN+SOC) used 17 vCPU-minutes.", "A calculation may also rest on runs that weren't added for it."]}}